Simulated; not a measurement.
{"formula": "NaCuUSe4", "space_group": "P2_1/m", "property": "Bader charges", "method": {"name": "r²SCAN, with Bader's analysis of the density", "program": "our DFT code", "known_error": "In our tests on over 100 crystals, our DFT code's and VASP's mean charges of an element differed by 0.01 e in the median, and by about 0.3 e at most, in perchlorates, where our DFT code's match a calculation with all the electrons."}, "notes": ["Sites are numbered by element in the order of the structure's list, and are given only where an element's atoms differ by 0.05 e or more.", "A Bader charge is not an oxidation state: in a salt it's usually smaller, and in an alloy it also counts how the atoms share the space.", "Our own script averages the atoms' charges, and gives any maximum of the density on a bond between two like atoms of a non-metal or metalloid to those atoms.", "Electrons between the atoms, as in an electride, count as an atom's unless the density has a maximum there.", "The values leave out spin–orbit coupling.", "The remaining notes are on the crystal's structure and ground state.", "A partly filled 5f shell has several states in r²SCAN, and a calculation can end in one that is up to 0.1 eV per atom above the lowest, with another gap and another ranking of the magnetic orders.", "The ground state's moments on uranium are the spins alone, without the orbital moments that spin–orbit coupling brings. The real moments on uranium, and their order, may be quite different, or they may vanish.", "r²SCAN puts the filled 5f levels of uranium too high and the empty ones too low, which can close a gap.", "r²SCAN can give a metal moments that are too large, or that the real one lacks, and can choose the wrong order."], "caution": "The crystal's structure or ground state is in some doubt; see the notes after the results.", "values": {"mean_charges_e": {"Na": 0.88, "Cu": 0.38, "U": 1.97, "Se": -0.81}, "charges_of_unlike_sites_e": {"Se1": -0.98, "Se2": -0.93, "Se3": -0.66}, "mean_basin_volumes_Å3": {"Na": 10.6, "Cu": 13.9, "U": 19.8, "Se": 30.9}}, "structure": {"cell": {"a": 7.125, "b": 5.64, "c": 8.92, "beta": 110.23}, "sites": [["Na", "2e", 0.2033, 0.25, 0.4493], ["Cu", "2e", 0.7435, 0.25, 0.8088], ["U", "2e", 0.2216, 0.25, 0.9356], ["Se", "2e", 0.9309, 0.25, 0.6391], ["Se", "2e", 0.9298, 0.25, 0.0882], ["Se", "4f", 0.4689, 0.5115, 0.7785]], "relaxed_in": "r²SCAN", "starting_structure": "a calculated one from the Alexandria database"}, "ground_state": {"method": "r²SCAN", "program": "our DFT code", "energy_above_hull_meV_per_atom": 57, "magnetic_order": "antiferromagnetic"}, "notes_on_the_results": {"notes": ["The remaining notes are on the crystal's structure and ground state.", "In its magnetic order, a distortion strains the crystal by up to 0.8% and shifts atoms by up to 0.03 Å, which is averaged out in the structure that is given.", "Spin–orbit coupling takes the ground state's density of states at the Fermi level from 0.14 to 0.19 per eV per atom."]}, "run_times": {"this_property": ["Our DFT code, r²SCAN single point with Bader charges (28 atoms, 144 k-points, spin-polarised): 14 min on 16 vCPUs (Intel Xeon)."]}}